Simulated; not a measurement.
{"formula": "NaPdSnO4", "space_group": "Imma", "property": "band gap", "method": {"name": "HSE06, without phonons or spin–orbit coupling", "program": "dft", "known_error": "In our one test on a magnet of a 4d or 5d metal HSE06's gap was about 2 eV wider than the measured one, and in 44 magnetic insulators of 3d metals it missed by 0.7 eV on average."}, "notes": ["Whether the gap is direct is judged in the zone of the magnetic cell, which is twice as large as the crystal's primitive cell and folds its bands.", "Spin–orbit coupling, which is left out, may change this gap.", "The remaining notes are on the crystal's structure and ground state.", "r²SCAN can choose the wrong magnetic order, or give one to a crystal that really has none."], "values": {"band_gap_eV": 2.05, "gap_type": "indirect", "least_direct_gap_eV": 2.14, "band_gap_with_spin_orbit_eV": null, "sizes_of_the_largest_moments_within_atomic_spheres_μB": {"Pd": 0.56, "O": 0.14}}, "structure": {"cell": {"a": 6.207, "b": 6.263, "c": 9.477}, "sites": [["Na", "4e", 0, 0.25, 0.6355], ["Pd", "4c", 0.25, 0.25, 0.25], ["Sn", "4a", 0, 0, 0], ["O", "8h", 0, 0.0382, 0.2214], ["O", "8i", 0.2179, 0.25, 0.0036]], "relaxed_in": "r²SCAN", "starting_structure": "a calculated one from the Alexandria database"}, "ground_state": {"method": "r²SCAN", "program": "dft", "energy_above_hull_meV_per_atom": 83, "band_gap_eV": 0.67, "band_gap_with_spin_orbit_eV": 0.67, "magnetic_order": "antiferromagnetic"}, "notes_on_the_results": {"notes": ["HSE06 with spin–orbit coupling isn't set up here for magnets. The change that the coupling makes in r²SCAN would leave a gap of 2.05 eV, but what it does to this partly filled shell there needn't hold in HSE06."]}, "run_times": {"this_property": ["HSE06 single point with band energies (28 atoms, 24 k-points, bands at 5 k-points, spin-polarised): 83 s on 16 vCPUs (Intel Xeon)."]}}